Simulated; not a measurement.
{"formula": "La2O2Se", "space_group": "P6_3/mmc", "property": "orbital make-up of the electronic states", "method": {"name": "r²SCAN, with Löwdin's projections of the states", "program": "our DFT code", "known_error": "In our tests on 61 crystals, our DFT code and VASP agreed within 0.05 eV on a centre and 1 point on a share nine times in ten, but another choice of orbitals often changes a share by 10 to 60% of itself, and typically moves a centre by 0.1 eV, or by 0.3 for an early metal's d and 0.7 for a metal's p."}, "notes": ["Our DFT code projects the states on free atoms' orbitals, made orthogonal by Löwdin's method, and our own script averages over energy, so counts and shares are approximate.", "A shell's centre is the mean energy of the middle 80% of its filled states, over all its element's atoms, and its marks are the means around their 10% and 90% points. Its count includes its share of the bonds, so a formally empty shell has one too.", "What a shell has below the lowest energy that is counted, as in the 2s bands of N, O and F, is left out, so its count can be short.", "Energies are from the valence-band top, and states are counted down to −12 eV. A shell may have gaps between its marks, so its centre is a mean and needn't be a level. Weight in a distant band can pull a mark far out, and the centre too.", "The shares of the highest filled and the lowest empty state are means over any states that are degenerate with them. Those within 0.3 eV can differ, since a flatter band nearby can outweigh that state.", "The rest of the states lies in shells that aren't named, such as most elements' outer s, or in no orbital, as between the atoms. Most metals' empty p shells aren't projected on, so their neighbours' counts and shares take in part of that weight.", "The d shell of La is wide enough to take in part of the neighbours' states, so its weight in the filled states can be too high.", "The f shell of La is empty in the free atom, so its count is mixed in from other states, and its weight in the filled states depends much on the projection.", "r²SCAN puts the empty f levels of La too low, so their share of the lowest empty states can be too high.", "These states are calculated without spin–orbit coupling, which would split Se 4p.", "The remaining notes are on the crystal's structure and ground state.", "The gap in r²SCAN is typically 20 to 30% too narrow, by our tests."], "values": {"filled_shells": {"La 5d": {"electrons_per_atom": 1.3, "centre_eV": -2.73, "lower_mark_eV": -5.3, "upper_mark_eV": -1.1}, "La 4f": {"electrons_per_atom": 0.2, "centre_eV": -1.92, "lower_mark_eV": -3.2, "upper_mark_eV": -0.6}, "O 2p": {"electrons_per_atom": 4.7, "centre_eV": -2.69, "lower_mark_eV": -3.4, "upper_mark_eV": -1.6}, "Se 4p": {"electrons_per_atom": 4.7, "centre_eV": -1.17, "lower_mark_eV": -2.5, "upper_mark_eV": -0.4}}, "shares_within_0.3_eV_of_the_valence_band_top_percent": {"Se 4p": 79, "La 5d": 7, "O 2p": 6, "La 4f": 5, "the rest": 2}, "shares_within_0.3_eV_of_the_conduction_band_bottom_percent": {"La 5d": 59, "La 4f": 23, "O 2p": 6, "Se 4p": 1, "the rest": 11}, "shares_of_the_highest_filled_state_percent": {"Se 4p": 82, "O 2p": 7, "La 4f": 6, "La 5d": 3, "the rest": 2}, "shares_of_the_lowest_empty_state_percent": {"La 5d": 82, "La 4f": 10, "O 2p": 5, "the rest": 3}}, "structure": {"cell": {"a": 4.08, "c": 14.51}, "sites": [["La", "4f", "1/3", "2/3", 0.1049], ["O", "4f", "1/3", "2/3", 0.5616], ["Se", "2b", 0, 0, 0.25]], "relaxed_in": "r²SCAN", "starting_structure": "a calculated one from the Alexandria database"}, "ground_state": {"method": "r²SCAN", "program": "our DFT code", "energy_above_hull_meV_per_atom": 18, "magnetic_order": "none"}, "notes_on_the_results": {"notes": ["The remaining notes are on the crystal's structure and ground state.", "The crystal lies 18 meV per atom above another structure of this formula, a measured one (COD 2310832) in space group P-3m1."]}, "run_times": {"this_property": ["Our DFT code, r²SCAN single point with density of states (10 atoms, 147 k-points, 1,024-point k-mesh for the density of states): 16 s on 16 vCPUs (Intel Xeon)."]}}